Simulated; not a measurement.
{"formula": "Fr2TiS3", "space_group": "Cmcm", "property": "spin–orbit splittings at the band edges", "method": {"name": "r²SCAN with spin–orbit coupling", "program": "dft", "known_error": "In our tests on 11 semiconductors with no atom heavier than tellurium, r²SCAN's split-off energies were typically 5% under the measured ones (in Carrier and Wei, arXiv:cond-mat/0403409), while its gaps are usually too narrow, and its spin splittings have had only one test against measurement (Sakano et al., arXiv:1205.3005)."}, "notes": ["The bands, and so the gap, were made self-consistent with spin–orbit coupling, with no atom moved.", "The crystal has an inversion, which with time reversal keeps every level twofold, so no band's spins are split.", "The remaining notes are on the crystal's structure and ground state.", "Nearly all the compounds of Fr from which the hull is built are copies of like elements' compounds, so a missing competing phase is likelier than usual.", "The gap in r²SCAN+rVV10 is typically 20 to 30% too narrow, by our tests."], "structure": {"cell": {"a": 12.781, "b": 9.149, "c": 6.544}, "sites": [["Fr", "8g", 0.1561, 0.1589, 0.25], ["Ti", "4c", 0, 0.5773, 0.25], ["S", "4c", 0, 0.8212, 0.25], ["S", "8e", 0.3744, 0, 0]], "relaxed_in": "r²SCAN+rVV10", "starting_structure": "a guess, made by putting other elements into another crystal's structure, with its cell estimated from like compounds, by learned potentials and a fit to DFT's volumes"}, "values": {"r²SCAN_gap_without_the_coupling_eV": 1.58, "r²SCAN_gap_with_the_coupling_eV": 1.58, "valence_top_at": "Γ", "conduction_bottom_at": "Γ", "valence_spin_splitting_meV": 0, "valence_spin_splitting_coefficient_α_eV_Å": 0, "conduction_spin_splitting_meV": 0, "conduction_spin_splitting_coefficient_α_eV_Å": 0}, "ground_state": {"method": "r²SCAN+rVV10", "program": "dft", "energy_above_hull_meV_per_atom": 0, "magnetic_order": "none"}, "notes_on_the_results": {"notes": ["Without the coupling, neither edge is a threefold level that lies clear of the other bands, so no split-off energy is given."]}, "run_times": {"this_property": ["r²SCAN single point, 2 runs (12 atoms): 21 s (24 k-points) and 42 s (96 k-points) on 4 vCPUs (Intel Xeon).", "r²SCAN single point with band energies (12 atoms, 24 k-points, bands at 51 k-points): 9 s on 16 vCPUs (AMD EPYC).", "r²SCAN single point with band energies (12 atoms, 24 k-points, bands at 8 k-points): 26 s on 4 vCPUs (Intel Xeon).", "r²SCAN+SOC single point with band energies (12 atoms, 24 k-points, with a search for the band edges over many further k-points): 4.8 min on 16 vCPUs (Intel Xeon).", "Together these used 85 vCPU-minutes."]}}